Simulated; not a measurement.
{"formula": "Mg6CrVO8", "space_group": "P4/mmm", "property": "band gap", "method": {"name": "HSE06, without phonons or spin–orbit coupling", "program": "dft", "known_error": "In our tests on 44 magnetic insulators of 3d metals, HSE06 missed the measured gap, mostly an edge of absorption, by 0.7 eV on average, and was usually too wide."}, "notes": ["Whether the gap is direct is left open, since the calculated cell is nearly 8 copies of a smaller one, whose bands it folds together.", "HSE06 can hold up moments and open a false gap in a compound that is really a metal, as many with one d electron or a mixed valence are.", "The remaining notes are on the crystal's structure and ground state.", "r²SCAN+U can choose the wrong magnetic order, or give one to a crystal that really has none."], "caution": "The crystal's structure or ground state is in some doubt; see the notes after the results.", "structure": {"cell": {"a": 4.254, "c": 8.456}, "sites": [["Mg", "1a", 0, 0, 0], ["Mg", "1c", 0.5, 0.5, 0], ["Mg", "4i", 0, 0.5, 0.2488], ["Cr", "1b", 0, 0, 0.5], ["V", "1d", 0.5, 0.5, 0.5], ["O", "2e", 0, 0.5, 0.5], ["O", "2f", 0, 0.5, 0], ["O", "2g", 0, 0, 0.2459], ["O", "2h", 0.5, 0.5, 0.2454]], "relaxed_in": "r²SCAN+U (U = 1 eV on Cr and 1 eV on V)", "starting_structure": "a calculated one from the Materials Project"}, "values": {"band_gap_eV": 1.21, "gap_type": null, "least_direct_gap_eV": null, "sizes_of_the_largest_moments_within_atomic_spheres_μB": {"Cr": 3.19, "V": 2.19}}, "ground_state": {"method": "r²SCAN+U", "program": "dft", "energy_above_hull_meV_per_atom": 79, "band_gap_eV": 0.0, "magnetic_order": "ferrimagnetic", "kind_of_order_is_decided_in_this_method": false}, "notes_on_the_results": {"notes": ["The structure was relaxed as a metal's, since r²SCAN+U leaves it no gap.", "The remaining notes are on the crystal's structure and ground state.", "The lowest calculated mixture of competing phases rests on the fitted energy of Cr, with which that metal's compounds are usually off by 0.1 eV for each of its atoms, and seldom by over 0.3. Alloys and other metal-rich compounds of Cr are left out in r²SCAN+U, and one of them might lower the mixture.", "The magnetic order is undecided, since the lowest states are too close to rank with confidence.", "The Cr ions lie on a symmetry axis and, by a rough count from the net moment, may have their d level partly filled, and no run started from a Jahn–Teller distortion that alternates from ion to ion. So r²SCAN+U could have missed a gap that needs such a distortion, or an order of the orbitals or charges.", "The crystal comes out as a metal with its U, which suits insulators: a U favours moments, and an order of charges or orbitals that would open a gap can be missed."]}, "run_times": {"this_property": ["HSE06 single point (16 atoms, 128 k-points, spin-polarised): 47 s on 16 vCPUs (AMD EPYC).", "HSE06 single point with band energies (16 atoms, 128 k-points, bands at 3 k-points, spin-polarised): 1.7 min on 16 vCPUs (AMD EPYC).", "Together these used 40 vCPU-minutes."]}}